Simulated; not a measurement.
{"title": "Cl* + H* → HCl(g), with both atoms from the first of two neighbouring top atoms that aren't dimerised (GeH–Cl and GeH–H) on otherwise H-covered Si(001)-2×1, with its top layer of Ge", "sort": "recombinative desorption", "process": "epitaxy on Si from the vapour, or its doping, pretreatment or contamination", "equation": "Cl* + H* → HCl(g)", "surface": "H-covered Si(001)-2×1, with its top layer of Ge: rows of dimers, of which one in eight is opened into two units like those of the dihydride. Each dangling bond bears H, except at the reacting site. The site is two neighbouring top atoms that aren't dimerised (Ge and Ge), of which the first bears Cl and the second H. Each also has an outer H. In this step both atoms leave the first. A later move of H from the second, which would give a monohydride dimer, wasn't sought. In the equation, * marks a group on the surface.", "series": [{"series": "recombinative desorption, as the site changes (reaction: Cl* + H* → HCl(g); crystal: Si; face: (001)-2×1; cover of the other sites: H; top layers: with its top layer of Ge)", "what_changes": "the site", "here": "with both atoms from the first of two neighbouring top atoms that aren't dimerised (GeH–Cl and GeH–H)"}, {"series": "recombinative desorption, as the reaction changes (crystal: Si; face: (001)-2×1; cover of the other sites: H; site: two neighbouring top atoms that aren't dimerised, of which only the first reacts; top layers: with its top layer of Ge)", "what_changes": "the reaction", "here": "Cl* + H* → HCl(g), with both atoms from the first of two neighbouring top atoms that aren't dimerised (GeH–Cl and GeH–H)"}, {"series": "recombinative desorption, as the top layers change (reaction: Cl* + H* → HCl(g); crystal: Si; face: (001)-2×1; cover of the other sites: H; site: two neighbouring top atoms that aren't dimerised, of which only the first reacts)", "what_changes": "the top layers", "here": "with its top layer of Ge, with both atoms from the first of two neighbouring top atoms that aren't dimerised (GeH–Cl and GeH–H)"}], "method": {"slab": "The slab has 7 atomic layers, and was built at the bulk's r²SCAN+rVV10 lattice constants. Its lowest two layers are held, as is the underside's ending of H. The top's reconstruction and cover were chosen, and weren't tested against others. For this record DFT relaxed all but the 64 held atoms of the slab's 162 (Ge₁₆Si₉₆H₄₉Cl), in a periodic cell of 15.37 by 15.37 Å at 90° (2.36 nm²) that is 25 Å high.", "dft": "Plane-wave PAW DFT in our DFT code, with a cutoff of 510 eV (around which the plane waves fade out), the single k-point (0.25, 0.25), Gaussian smearing of 0.02 eV and a dipole correction. Each gas is one molecule in a box, at the same cutoff. Structures were converged on r²SCAN+rVV10's own forces, to 0.03 eV/Å unless a doubt says otherwise, by our optimiser, in which a learned potential only chooses the next point. Each energy is then a single point with a search for lower electronic states, magnetic ones included. The values in HSE06-D3(BJ), rev-vdW-DF2, RPBE and ωB97M-V are such single points on r²SCAN+rVV10's structures, and not those methods' own minima or saddles. RPBE has no dispersion term, so can put a state that dispersion binds, as it does a large adsorbed molecule, far too high.", "search": "Paths were searched with the potential PET-MAD (PET-MAD-S 1.6, learned from r²SCAN without spin), with D3(BJ) added. From 1 choice of reacting atoms it relaxed 95 poses with the bonds half made, tried to climb from 1 of them to saddles, and drove the bonds from 10 other starts, and found 10 paths, repeats included. One of the lowest paths was then tried in DFT. Each saddle has a negative curvature in DFT, and was followed down on both sides. A lower path, or another reaction altogether, may exist.", "clusters": "A value “on a cluster” is the slab's in ωB97M-V, plus the named method's less ωB97M-V's on H11ClGe2Si2, which is cut from each structure around the reacting atoms, with H on its 8 cut bonds. A gas is its own cluster. Those runs are our DFT code's, all-electron and scalar-relativistic, with the functionals in x2c-TZVPPall with added diffuse functions, and with no counterpoise correction. CCSD(T) is on restricted Hartree–Fock orbitals, with a frozen core and frozen natural orbitals, in x2c-TZVPPall, and MP2 adds the step to x2c-QZVPPall with diffuse functions, without extrapolating. Whatever the cluster leaves out, such as most of a molecule's binding by dispersion, stays the hybrid's. As a test of the cut, the change from r²SCAN+rVV10 to ωB97M-V in the barrier differs by 0.07 eV between cluster and slab, or 4% of that value.", "zero_point_terms": "They are harmonic, from the vibrations of 6 atoms at and around the reacting bonds, with all the others held. Each is for r²SCAN+rVV10's own states, and needn't suit a method whose value is between others.", "warnings": "The optimiser's points go through the program's interface for dynamics, which can warn of a trajectory's energy whenever the search jumps to an unrelated structure. A real change of electronic state at a given structure shows against its single point, and is then listed as a doubt."}, "known_errors": ["This sort of step missed our check against measurements. Against 6 measured barriers to the desorption of H₂ from Si, Ge and diamond, and of HCl and HBr from Ge, with zero-point terms added and the lowest of our mechanisms for each, r²SCAN+rVV10 was off by 0.33 eV on average (15% of their mean size), and too high in 4. On the same structures the error was 0.34 eV (15%) in HSE06-D3(BJ), 0.43 eV (19%) in rev-vdW-DF2, 0.49 eV (21%) in RPBE. Of 8 differences over 0.3 eV between those cases, r²SCAN+rVV10 had the right sign in 8, and was off by 0.63 eV (39%) on average. Most of the references rest on desorption peaks with an assumed prefactor, and are uncertain by about 15%. The largest misses, on diamond, are each for one mechanism. ", "In 94 random steps of this kind, a second search with two to four times the tries found a path more than 0.1 eV lower, or one with no barrier, in 6, where barriers averaged 1.0 eV. Six slower ones hadn't ended, and neither search can find a mechanism that wasn't among its routes.", "On our structures, mostly of non-metals, VASP's single points repeated 133 of r²SCAN+rVV10's barriers to 0.008 eV on average (1% of their mean size), and 159 reaction energies to 0.012 eV (1%). A finer k-mesh moved such values by under 0.01 eV on average (under 1%), and by 0.17 eV at most.", "Energies are electronic ones, extrapolated to no smearing, with no zero-point, thermal or entropy terms and no spin–orbit coupling. They hold for this slab and coverage, and the slab's size wasn't varied for this case."], "reacting_bonds": {"site_and_mechanism": "both atoms leave one Ge atom", "bonds_to_form": ["H145–Cl162"], "bonds_to_break": ["Ge11–H145"], "bonds_free_to_break_or_stay": ["Ge11–Cl162"]}, "outcome": "One saddle was found on the path.", "values": [{"quantity": "barrier", "definition": "The energy of the saddle less that of the surface before the step.", "eV": {"r²SCAN+rVV10": 1.86, "CCSD(T) on a cluster": 2.13, "HSE06-D3(BJ)": 1.96, "rev-vdW-DF2": 1.63, "RPBE": 1.57, "ωB97M-V": 2.16}, "agreement": "The slab's 4 methods with dispersion span 0.53 eV, or 28% of r²SCAN+rVV10's value.", "zero_point_term_to_add_eV": {"r²SCAN+rVV10": -0.11}}, {"quantity": "reverse barrier", "definition": "The energy of the saddle less that of the path's end.", "eV": {"r²SCAN+rVV10": 0.61, "CCSD(T) on a cluster": 0.7, "HSE06-D3(BJ)": 0.73, "rev-vdW-DF2": 0.63, "RPBE": 0.82, "ωB97M-V": 0.74}, "agreement": "The slab's 4 methods with dispersion span 0.13 eV, or 21% of r²SCAN+rVV10's value.", "zero_point_term_to_add_eV": {"r²SCAN+rVV10": -0.04}}, {"quantity": "reaction energy", "definition": "The energy of the products apart less that of the surface before the step. It's negative where the step releases energy. The surface after was relaxed from this path's end, and may not be in its lowest form.", "eV": {"r²SCAN+rVV10": 1.47, "CCSD(T) on a cluster": 1.59, "HSE06-D3(BJ)": 1.48, "rev-vdW-DF2": 1.2, "RPBE": 0.81, "ωB97M-V": 1.58}, "agreement": "The slab's 4 methods with dispersion agree on the sign, and span 0.38 eV, or 26% of r²SCAN+rVV10's value. RPBE, without dispersion, has the same sign as r²SCAN+rVV10.", "zero_point_term_to_add_eV": {"r²SCAN+rVV10": -0.1}}, {"quantity": "reaction energy before anything leaves", "definition": "The energy of the path's end less that of the surface before the step.", "eV": {"r²SCAN+rVV10": 1.25, "CCSD(T) on a cluster": 1.44, "HSE06-D3(BJ)": 1.23, "rev-vdW-DF2": 1.0, "RPBE": 0.75, "ωB97M-V": 1.42}, "agreement": "The slab's 4 methods with dispersion agree on the sign, and span 0.42 eV, or 34% of r²SCAN+rVV10's value. RPBE, without dispersion, has the same sign as r²SCAN+rVV10.", "zero_point_term_to_add_eV": {"r²SCAN+rVV10": -0.07}}, {"quantity": "desorption energy of what leaves", "definition": "The energy of the products apart less that of the path's end. It includes the surface's relaxation afterwards, and no barrier to it was searched for.", "eV": {"r²SCAN+rVV10": 0.22, "CCSD(T) on a cluster": 0.15, "HSE06-D3(BJ)": 0.25, "rev-vdW-DF2": 0.2, "RPBE": 0.07, "ωB97M-V": 0.16}, "agreement": "The slab's 4 methods with dispersion agree on the sign, and span 0.09 eV, or 41% of r²SCAN+rVV10's value. RPBE, without dispersion, has the same sign as r²SCAN+rVV10.", "zero_point_term_to_add_eV": {"r²SCAN+rVV10": -0.03}}], "rate_constants": {"about": "log₁₀ of rates in s⁻¹ over one saddle at one site, by harmonic transition-state theory. Each takes its method's energies, and r²SCAN+rVV10's quantum vibrations of the atoms that the zero-point terms cover, with those under 50 cm⁻¹ raised to that. The spread is that of the methods with dispersion. It isn't the whole error, since tunnelling, other paths, anharmonic motion and the other atoms' entropy are left out. None is given where a barrier is too low for the theory, or from a molecule that the method binds by under 3kT. They haven't been checked against measurements, and aren't rates of growth or etching.", "tables": [{"of": "From the surface before the step over the saddle.", "rates": [{"celsius": 400, "log10_per_second": {"r²SCAN+rVV10": 0.4, "CCSD(T) on a cluster": -1.7, "HSE06-D3(BJ)": -0.4, "rev-vdW-DF2": 2.1, "RPBE": 2.6, "ωB97M-V": -1.9}, "spread_in_decades": 4.0}, {"celsius": 600, "log10_per_second": {"r²SCAN+rVV10": 3.5, "CCSD(T) on a cluster": 1.9, "HSE06-D3(BJ)": 2.9, "rev-vdW-DF2": 4.8, "RPBE": 5.2, "ωB97M-V": 1.7}, "spread_in_decades": 3.1}, {"celsius": 800, "log10_per_second": {"r²SCAN+rVV10": 5.4, "CCSD(T) on a cluster": 4.2, "HSE06-D3(BJ)": 5.0, "rev-vdW-DF2": 6.5, "RPBE": 6.8, "ωB97M-V": 4.0}, "spread_in_decades": 2.5}, {"celsius": 1000, "log10_per_second": {"r²SCAN+rVV10": 6.8, "CCSD(T) on a cluster": 5.7, "HSE06-D3(BJ)": 6.4, "rev-vdW-DF2": 7.7, "RPBE": 8.0, "ωB97M-V": 5.6}, "spread_in_decades": 2.1}]}, {"of": "Backwards from the path's end over the saddle. The molecule can desorb instead, so this doesn't rank gases by how readily they react.", "rates": [{"celsius": 400, "log10_per_second": {"r²SCAN+rVV10": 8.2, "CCSD(T) on a cluster": null, "HSE06-D3(BJ)": 7.3, "rev-vdW-DF2": null, "RPBE": null, "ωB97M-V": null}}, {"celsius": 600, "log10_per_second": {"r²SCAN+rVV10": null, "CCSD(T) on a cluster": null, "HSE06-D3(BJ)": 8.5, "rev-vdW-DF2": null, "RPBE": null, "ωB97M-V": null}}]}]}, "states": {"about": "All of these are r²SCAN+rVV10's, unless a key names another method. An atom's number is its place in the cell, and a bonded neighbour is any atom within about 1.3 times the sum of the covalent radii, which at a saddle can be a mere contact. Energies count from the surface before the step, with any arriving gas far away. An imaginary wavenumber is from DFT's curvature along a direction that the optimiser's model gave, so its size is a lower limit. Stiff vibrations are the harmonic ones above 1300 cm⁻¹, of the atoms around the reacting bonds alone. Bader's charges are left out where their basins were doubtful, and on a slab with covalent bonds between like atoms, where their signs can mislead. Löwdin's are on another scale, and are too positive by the electrons that their orbitals miss, as their mean shows. A slab's gap and edges are those of the whole thin slab at its k-points, surface states and underside included, so they aren't the material's own. Those points omit Γ, so they can overstate even the slab's gap, and serve only to compare states. Where a molecule has no bound empty level, its LUMO is a state of its box. The dipole is the whole cell's, and is positive where its positive end is on top.", "in_order": [{"state": "the surface before the step", "is": "a minimum", "energy_eV": 0.0, "lengths_Å": {"H145–Cl162": 2.89, "Ge11–H145": 1.54, "Ge11–Cl162": 2.19}, "stiff_vibrations_per_cm": [2075, 2136], "bonded_neighbours_Å": {"Ge11": "H145 1.54, Cl162 2.19, Si27 2.38, Si23 2.38", "H145": "Ge11 1.54", "Cl162": "Ge11 2.19"}, "loewdin_charges_e": {"Ge11": 0.35, "H145": -0.05, "Cl162": -0.27, "mean of all atoms": 0.04}, "gap_eV": {"r²SCAN+rVV10": 2.0, "HSE06-D3(BJ)": 2.46}, "band_edges_from_the_vacuum_eV": {"r²SCAN+rVV10": {"highest_filled": -5.46, "lowest_empty": -3.46}, "HSE06-D3(BJ)": {"highest_filled": -5.69, "lowest_empty": -3.24}}, "dipole_e_Å": 0.03}, {"state": "the path's start", "is": "a minimum", "energy_eV": 0.0, "lengths_Å": {"H145–Cl162": 2.89, "Ge11–H145": 1.54, "Ge11–Cl162": 2.19}}, {"state": "the saddle", "is": "a saddle", "energy_eV": 1.86, "lengths_Å": {"H145–Cl162": 1.57, "Ge11–H145": 1.7, "Ge11–Cl162": 2.7}, "angles_deg": {"Ge11–H145–Cl162": 111, "Ge11–Cl162–H145": 36}, "imaginary_wavenumber_per_cm": 651, "stiff_vibrations_per_cm": [1373, 2119], "bonded_neighbours_Å": {"Ge11": "H145 1.70, Si23 2.38, Si27 2.38, Cl162 2.70", "H145": "Cl162 1.57, Ge11 1.70", "Cl162": "H145 1.57, Ge11 2.70"}, "loewdin_charges_e": {"Ge11": 0.12, "H145": 0.16, "Cl162": -0.27, "mean of all atoms": 0.04}, "gap_eV": {"r²SCAN+rVV10": 1.63, "HSE06-D3(BJ)": 2.08}, "dipole_e_Å": -0.01}, {"state": "the path's end", "is": "a minimum", "energy_eV": 1.25, "lengths_Å": {"H145–Cl162": 1.31, "Ge11–H145": 2.37, "Ge11–Cl162": 3.66}, "stiff_vibrations_per_cm": [1555, 2437], "bonded_neighbours_Å": {"Ge11": "H161 1.80, Si23 2.43, Si27 2.43", "H145": "Cl162 1.31", "Cl162": "H145 1.31"}, "loewdin_charges_e": {"Ge11": -0.01, "H145": 0.22, "Cl162": -0.24, "mean of all atoms": 0.04}, "gap_eV": {"r²SCAN+rVV10": 1.66, "HSE06-D3(BJ)": 2.17}, "dipole_e_Å": -0.16, "other_bonds_since_the_reactants": "Ge11–H161 formed"}, {"state": "the surface after the step", "is": "a minimum", "stiff_vibrations_per_cm": [1525], "bonded_neighbours_Å": {"Ge11": "H161 1.81, Si23 2.44, Si27 2.44"}, "loewdin_charges_e": {"Ge11": 0.0, "mean of all atoms": 0.04}, "gap_eV": {"r²SCAN+rVV10": 1.66, "HSE06-D3(BJ)": 2.17}, "band_edges_from_the_vacuum_eV": {"r²SCAN+rVV10": {"highest_filled": -5.28, "lowest_empty": -3.61}, "HSE06-D3(BJ)": {"highest_filled": -5.49, "lowest_empty": -3.32}}, "dipole_e_Å": 0.21, "other_bonds_since_the_reactants": "Ge11–H161 formed"}, {"state": "the leaving gas", "is": "a molecule of HCl", "lengths_Å": {"H145–Cl162": 1.28}, "stiff_vibrations_per_cm": [2971], "bonded_neighbours_Å": {"H145": "Cl162 1.28", "Cl162": "H145 1.28"}, "loewdin_charges_e": {"H145": 0.28, "Cl162": -0.19, "mean of all atoms": 0.05}, "homo_lumo_gap_eV": {"r²SCAN+rVV10": 7.77, "HSE06-D3(BJ)": 8.29}}]}, "structures": {"about": "Positions in Å of the reacting groups and the atoms that hold them, with the vacuum along +z. The slab is periodic in its plane, so two bonded atoms may be printed a cell apart. The minima and saddles are r²SCAN+rVV10's.", "the path's start": "Ge11 7.35 7.69 15.06; Si23 7.74 5.73 13.77; Si27 7.74 9.64 13.77; H145 5.85 7.69 15.41; H161 10.72 7.69 16.30; Cl162 8.22 7.69 17.07", "the saddle": "Ge11 7.07 7.69 15.01; Si23 7.75 5.77 13.77; Si27 7.75 9.61 13.77; H145 6.85 7.68 16.69; H161 10.53 7.69 16.23; Cl162 8.23 7.67 17.45", "the path's end": "Ge11 7.84 7.69 15.34; Si23 7.77 5.83 13.78; Si27 7.77 9.54 13.78; H145 8.27 7.66 17.67; H161 9.63 7.69 15.52; Cl162 8.81 7.64 18.87"}, "run_times": ["relaxations with the learned potential PET-MAD and D3(BJ) (162 atoms): 39 s on 8 vCPUs (Intel Xeon).", "search for the step's paths with the learned potential PET-MAD and D3(BJ) (162 atoms): 1,636 s on 16 vCPUs (AMD EPYC).", "r²SCAN+rVV10 relaxation in our DFT code, with the learned potential PET-MAD choosing the steps, 2 runs (160 to 162 atoms): 62 to 94 s each on 16 vCPUs (AMD EPYC, Intel Xeon).", "r²SCAN+rVV10 single point in our DFT code, with a search for lower electronic states, 6 runs (160 to 162 atoms): 106 to 480 s each on 16 vCPUs (AMD EPYC, Intel Xeon).", "r²SCAN+rVV10 search for saddles and their ends in our DFT code, with the learned potential PET-MAD choosing the steps (162 atoms): 719 s on 16 vCPUs (AMD EPYC).", "r²SCAN+rVV10 relaxation of a molecule in our DFT code, with the learned potential PET-MAD choosing the steps (2 atoms): 23 s on 8 vCPUs (AMD EPYC).", "r²SCAN+rVV10 single point of a molecule in our DFT code, with a search for lower electronic states (2 atoms): 20 s on 8 vCPUs (AMD EPYC).", "rev-vdW-DF2 single point of a molecule in our DFT code, with a search for lower electronic states (2 atoms): 14 s on 8 vCPUs (AMD EPYC).", "RPBE single point of a molecule in our DFT code, with a search for lower electronic states (2 atoms): 9 s on 8 vCPUs (AMD EPYC).", "HSE06-D3(BJ) single point of a molecule in our DFT code, with a search for lower electronic states (2 atoms): 15 s on 8 vCPUs (AMD EPYC).", "ωB97M-V single point of a molecule in our DFT code, with a search for lower electronic states (2 atoms): 33 s on 8 vCPUs (AMD EPYC).", "rev-vdW-DF2 single point in our DFT code, with a search for lower electronic states (162 atoms): 111 s on 16 vCPUs (Intel Xeon).", "RPBE single point in our DFT code, with a search for lower electronic states (162 atoms): 55 s on 16 vCPUs (AMD EPYC).", "HSE06-D3(BJ) single point in our DFT code, with a search for lower electronic states (162 atoms): 22 s on one H200.", "ωB97M-V single point in our DFT code, with a search for lower electronic states (162 atoms): 80 s on one H200.", "rev-vdW-DF2 single points on 3 structures in our DFT code, with a search for lower electronic states (162 atoms): 271 s on 16 vCPUs (AMD EPYC).", "RPBE single points on 3 structures in our DFT code, with a search for lower electronic states (162 atoms): 231 s on 16 vCPUs (AMD EPYC).", "HSE06-D3(BJ) single points on 3 structures in our DFT code, with a search for lower electronic states (162 atoms): 66 s on one H200.", "ωB97M-V single points on 3 structures in our DFT code, with a search for lower electronic states (162 atoms): 224 s on one H200.", "r²SCAN+rVV10 force constants by finite differences in our DFT code, 4 runs (160 to 162 atoms): 296 to 988 s each on 16 vCPUs (AMD EPYC, Intel Xeon).", "r²SCAN+rVV10 force constants by finite differences in our DFT code (2 atoms): 31 s on 8 vCPUs (AMD EPYC).", "single points of a molecule or a capped cluster in HSE06-D3(BJ), ωB97M-V, r²SCAN+rVV10, in a triple-zeta basis, in our DFT code, 5 runs (2 to 16 atoms): 5 to 16 s each on 8 vCPUs (AMD EPYC).", "CCSD(T) of a molecule or a capped cluster in a triple-zeta basis, with MP2 in a quadruple-zeta one, in our DFT code, 4 runs (14 to 16 atoms): 50 to 71 s each on 16 vCPUs (AMD EPYC, Intel Xeon).", "CCSD(T) of a molecule or a capped cluster in a triple-zeta basis, with MP2 in a quadruple-zeta one, in our DFT code (2 atoms): 6 s on 8 vCPUs (AMD EPYC)."]}